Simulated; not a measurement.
{"formula": "Cu3NpCl8", "space_group": "P-1", "property": "band gap", "method": {"name": "HSE06, without phonons or spin–orbit coupling", "program": "dft", "known_error": "We have no test on such magnets, and in our tests on four magnetic dioxides of actinides HSE06 missed the measured gap by 0.3 eV on average."}, "notes": ["The least direct gap is taken within one spin.", "HSE06 with spin–orbit coupling isn't set up here for magnets.", "Spin–orbit coupling, which is left out, splits a partly filled f shell, and may change this gap markedly.", "Coordinates of k are in the reciprocal axes of the conventional cell.", "The remaining notes are on the crystal's structure and ground state.", "r²SCAN binds monovalent Cu in halides too weakly against divalent Cu and the metal, by 0.3 to 0.5 eV for each Cu atom in our tests against measurement. So it makes the real CuCl, CuBr and CuI unstable, and halides with less Cu too stable.", "A partly filled 5f shell has several states in r²SCAN, and a calculation can end in one that is up to 0.1 eV per atom above the lowest, with another gap and another ranking of the magnetic orders.", "The ground state's moments on neptunium are the spins alone, without the orbital moments that spin–orbit coupling brings. The real moments on neptunium, and their order, may be quite different, or they may vanish.", "r²SCAN puts the filled 5f levels of neptunium too high and the empty ones too low, which can close a gap, and then makes its magnetic order unreliable.", "Without a U, r²SCAN+rVV10 can turn an insulating oxide or halide with moments into a metal.", "r²SCAN+rVV10 can give a metal moments that are too large, or that the real one lacks, and can choose the wrong order."], "caution": "The crystal's structure or ground state is in some doubt; see the notes after the results.", "values": {"band_gap_eV": 0.11, "gap_type": "indirect", "valence_top_at": "Γ", "conduction_bottom_at": "zone-boundary point k = (0, 0.5, −0.5)", "least_direct_gap_eV": 0.14, "least_direct_gap_at": "zone-boundary point k = (0, 0.5, −0.5)", "band_gap_with_spin_orbit_eV": null}, "structure": {"cell": {"a": 6.008, "b": 7.044, "c": 7.254, "alpha": 118.28, "beta": 92.01, "gamma": 91.58}, "sites": [["Cu", "1a", 0, 0, 0], ["Cu", "1c", 0, 0.5, 0], ["Cu", "1f", 0.5, 0, 0.5], ["Np", "1h", 0.5, 0.5, 0.5], ["Cl", "2i", 0.2076, 0.8226, 0.1354], ["Cl", "2i", 0.2412, 0.3259, 0.6616], ["Cl", "2i", 0.2461, 0.3249, 0.1509], ["Cl", "2i", 0.2715, 0.8492, 0.6465]], "relaxed_in": "r²SCAN+rVV10", "starting_structure": "a calculated one from the Alexandria database"}, "ground_state": {"method": "r²SCAN+rVV10", "program": "dft", "energy_above_hull_meV_per_atom": 56, "band_gap_eV": 0.0, "band_gap_with_spin_orbit_eV": 0.0, "magnetic_order": "ferrimagnetic"}, "notes_on_the_results": {"notes": ["Both edges belong to the majority spin.", "The remaining notes are on the crystal's structure and ground state.", "The crystal's strongest bonds, judged by their lengths, formed layers before its relaxation, and now form a three-dimensional network."]}, "run_times": {"this_property": ["HSE06 single point with band energies, 3 runs (12 atoms, 64 k-points, spin-polarised): from 26 min to 35 min (both of those: bands at 6 k-points) on 32 vCPUs (Intel Xeon), summing to 94 min.", "PBEsol+U single point, 2 runs (12 atoms, 12 k-points, spin-polarised): 19 to 88 s each on 4 vCPUs (Intel Xeon).", "PBEsol+U search for the lowest filling of the orbitals (12 atoms, 12 k-points, spin-polarised, light settings): 2.1 min on 4 vCPUs (Intel Xeon).", "Together these used 51 vCPU-hours."]}}